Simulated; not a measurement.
{"formula": "Rb3U3VS8", "space_group": "R-3m", "property": "magnetic ground state among collinear orders", "method": {"name": "r²SCAN+rVV10", "program": "dft", "known_error": "On compounds of Ce, Yb and the actinides in our tests, it told rightly whether a magnet has a net moment or is an antiferromagnet in 29 of 41, and gave moments to 30 of 43 that have no magnetic order. Its competing phases and elements may have used any of our builds. Put on one zero, their energies agreed within 0.13 meV per atom in nine of ten, but about one magnetic run in fifty ended in another state."}, "notes": ["The moments are spins alone, and a site's is that within a sphere whose radius is about 0.4 of its atom's shortest bond.", "A label such as S1 counts that element's sites, in the structure's order.", "The values with spin–orbit coupling rest on a further run, with no atom moved and the spins started along c. All the others leave it out. A small change in an actinide's spin doesn't show that the coupling matters little.", "The polarisation is averaged over about 0.1 eV.", "A partly filled 5f shell has several states in r²SCAN, and a calculation can end in one that is up to 0.1 eV per atom above the lowest, with another gap and another ranking of the magnetic orders.", "The moments on uranium are the spins alone, without the orbital moment, which opposes the spin and is usually as large or larger. The real moments on uranium, and their order, may be quite different, or they may vanish.", "Without a U, r²SCAN+rVV10 can turn an insulating sulfide or selenide with moments into a metal, as r²SCAN did GaV₄S₈ in our tests, though most such metals had no gap in HSE06 either.", "r²SCAN+rVV10 can give a metal moments that are too large, or that the real one lacks, and can choose the wrong order."], "caution": "Some of these results are doubtful; see the notes after them.", "structure": {"cell": {"a": 7.929, "c": 23.213}, "sites": [["Rb", "9d", 0.5, 0, 0.5], ["U", "9e", 0.5, 0, 0], ["V", "3a", 0, 0, 0], ["S", "6c", 0, 0, 0.2679], ["S", "18h", 0.1597, 0.8403, 0.0611]], "relaxed_in": "r²SCAN+rVV10", "starting_structure": "a calculated one from the Alexandria database"}, "values": {"magnetic_order": "ferromagnetic", "kind_of_order_is_decided_in_this_method": false, "net_moment_μB_per_formula_unit": 10.0, "magnetisation_T": 0.28, "site_moments_μB": {"U": 2.19, "V": 2.35, "S1": -0.05, "S2": -0.06}, "spin_polarisation_at_fermi_level_percent": 100, "whole_band_gap_of_the_insulating_spin_eV": 3.02, "with_spin_orbit": {"sizes_of_spin_moments_μB": {"U": 2.05, "V": 2.36}, "net_spin_moment_μB_per_formula_unit": 9.66}, "without_it_on_the_same_k_points": {"sizes_of_spin_moments_μB": {"U": 2.19, "V": 2.35}, "net_spin_moment_μB_per_formula_unit": 10.0}, "list_of_orders": [{"order": "spins opposed in none of the U–U pairs at 3.96 Å, none of the U–V pairs at 3.96 Å and all of the U–U pairs at 8.07 Å", "energy_meV_per_magnetic_atom": -0.1}, {"order": "spins opposed in none of the U–U pairs at 3.96 Å, none of the U–V pairs at 3.96 Å and half of the U–U pairs at 8.07 Å", "energy_meV_per_magnetic_atom": 0.0}, {"order": "parallel spins", "energy_meV_per_magnetic_atom": 0}, {"order": "U opposed to V (spins opposed in none of the U–U pairs at 3.96 Å, all of the U–V pairs at 3.96 Å and none of the U–U pairs at 8.07 Å)", "energy_meV_per_magnetic_atom": 38}]}, "ground_state": {"method": "r²SCAN+rVV10", "program": "dft", "energy_above_hull_meV_per_atom": 24}, "notes_on_the_results": {"notes": ["By their coarse meshes of k-points, the list's energies can be several meV off.", "The magnetic order is undecided, since the lowest states are too close to rank with confidence. One of them has opposed spins and no net moment, and the values are for another.", "No state is clearly lower than this one, of those found from 11 collinear starts. The list's distances and energies, per U or V atom, are from rougher runs with fewer k-points, on the structure relaxed from parallel spins. With the full k-points, and relaxed only where that promised a gain, the best other state lies 0.1 meV per U or V atom lower. That is so slight that parallel spins are shown by convention. The list leaves out further states, from +38 up.", "It is a half-metal, with its gap in the minority spin. r²SCAN puts the filled 5f levels of uranium too high and the empty ones too low, which can close a gap, and then makes its magnetic order and spin polarisation unreliable."]}}